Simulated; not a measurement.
{"formula": "CaPS4", "space_group": "P-1", "property": "electronic permittivity and Born charges", "method": {"name": "HSE06 perturbation theory, with the ions held, on the structure from r²SCAN+rVV10", "program": "dft", "known_error": "In our tests of HSE06 on 19 crystals without moments, the electronic permittivity was typically 2% from the measured one, and at worst 35% too low."}, "notes": ["The indices and the reflectance, at normal incidence, hold well below the gap and above the vibrations, and the polarisability is by Clausius and Mossotti's relation. A single permittivity is a mean over directions, and the single index and the reflectance follow from the mean electronic permittivity. The principal indices are listed lowest first, and the birefringence is their spread.", "Tensors have x along a and y in the plane of a and b, and a Born tensor is that of the atom at its site's listed position, with a row for each direction of the field. An element's sites are numbered in the structure's order.", "The structure's stability wasn't tested in HSE06.", "The remaining notes are on the crystal's structure and ground state.", "The gap in r²SCAN+rVV10 is typically 20 to 30% too narrow, by our tests."], "caution": "The crystal's structure or ground state is in some doubt; see the notes after the results.", "values": {"electronic_permittivity": 4.18, "refractive_index": 2.04, "principal_refractive_indices": [1.944, 2.046, 2.14], "birefringence": 0.196, "reflectance_below_the_gap": 0.118, "electronic_polarisability_Å3_per_formula_unit": 18.4, "electronic_permittivity_tensor": [[3.92, 0.13, -0.15], [0.13, 4.46, 0.22], [-0.15, 0.22, 4.17]], "born_charges_e": [{"site": "Ca", "mean": 2.25, "tensor": [[1.74, -0.54, -0.38], [-0.42, 2.46, 0.12], [-0.22, -0.14, 2.56]]}, {"site": "P", "mean": 2.62, "tensor": [[2.02, 0.05, 0.22], [-0.46, 2.92, 0.27], [-0.19, -0.02, 2.92]]}, {"site": "S1", "mean": -0.74, "tensor": [[-0.15, 0.05, -0.16], [0.29, -0.42, -0.54], [-0.06, -0.16, -1.63]]}, {"site": "S2", "mean": -1.31, "tensor": [[-1.26, 0.23, 0.29], [0.27, -1.32, -0.07], [0.36, 0, -1.35]]}, {"site": "S3", "mean": -1.39, "tensor": [[-1.23, 0.46, -0.18], [0.35, -1.41, 0.19], [-0.08, 0.49, -1.55]]}, {"site": "S4", "mean": -1.43, "tensor": [[-1.12, -0.26, 0.21], [-0.04, -2.23, 0.02], [0.19, -0.16, -0.95]]}]}, "structure": {"cell": {"a": 6.355, "b": 6.76, "c": 7.559, "alpha": 95.67, "beta": 90.94, "gamma": 112.09}, "sites": [["Ca", "2i", 0.017, 0.2413, 0.3441], ["P", "2i", 0.1547, 0.824, 0.2344], ["S", "2i", 0.1424, 0.6367, 0.9807], ["S", "2i", 0.166, 0.2133, 0.7016], ["S", "2i", 0.2917, 0.6925, 0.4119], ["S", "2i", 0.3504, 0.1186, 0.1847]], "relaxed_in": "r²SCAN+rVV10", "starting_structure": "a calculated one from the Alexandria database"}, "ground_state": {"method": "r²SCAN+rVV10", "program": "dft", "energy_above_hull_meV_per_atom": 85, "magnetic_order": "none"}, "notes_on_the_results": {"notes": ["Light that passes straight through the layers has indices of 1.993 and 2.115, which differ by 0.122.", "The remaining notes are on the crystal's structure and ground state.", "The crystal's relaxation moved far from the starting structure."]}, "run_times": {"this_property": ["HSE06 single point (12 atoms, 18 k-points): 49 s on 16 vCPUs (Intel Xeon).", "HSE06 DFPT permittivity and Born charges with their ground state (12 atoms, 18 k-points, further k-points of its own for the field's response): 1.8 min on 16 vCPUs (Intel Xeon).", "Together these used 42 vCPU-minutes."]}}